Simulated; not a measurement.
{"formula": "GdZr2F11", "space_group": "Ibam", "property": "Mössbauer parameters", "of": {"nucleus": "155Gd"}, "method": {"name": "r²SCAN", "program": "dft", "known_error": "In our tests its isomer shifts missed 17 measured ones by 0.02 mm/s on average, of a range of 0.7."}, "notes": ["The parameters are for atoms at rest. Velocities are for the γ ray of 86.5 keV. The coupling is eQVzz, for the ground level's tabulated quadrupole moment Q of +1270 mb (Stone, IAEA, INDC(NDS)-0833, 2021).", "The isomer shift is against a source in SmPd₃, from the density at the nucleus by a straight line that is fitted to the measured shifts of 17 sites. Thirteen of those sites are in closely related silicides, and none is in an oxide. In our tests on three metals, Vzz was 0.4 to 1.6 times the measured one.", "Spin–orbit coupling is left out, which can move the gradients at and beside Gd. In our tests it moved some heavy elements' by next to nothing, and Bi's in Bi₂Se₃ by over half.", "The gradients are those of the magnetic state, whose order, uneven filling of the orbitals or slight distortion can give a site a gradient or an asymmetry that the structure's symmetry forbids.", "The remaining notes are on the crystal's structure and ground state.", "The gap of a halide in r²SCAN is typically 25 to 35% too narrow, by our tests.", "r²SCAN can choose the wrong magnetic order, or give one to a crystal that really has none."], "caution": "The crystal's structure or ground state is in some doubt; see the notes after the results.", "values": {"sites": {"Gd": {"isomer_shift_mm_per_s": 0.64, "quadrupole_coupling_mm_per_s": 5.2, "Vzz_1e21_V_per_m2": 11.8, "asymmetry": 0.24, "Vzz_axis": "along c"}}}, "structure": {"cell": {"a": 7.766, "b": 9.983, "c": 10.731}, "sites": [["Gd", "4a", 0, 0, 0.25], ["Zr", "8j", 0.1355, 0.3188, 0], ["F", "4d", 0.5, 0, 0], ["F", "8j", 0.129, 0.7181, 0], ["F", "16k", 0.1018, 0.1822, 0.1389], ["F", "16k", 0.2311, 0.0757, 0.3685]], "relaxed_in": "r²SCAN", "starting_structure": "a guess, made by putting other elements into another crystal's structure, and relaxing or resizing it with learned potentials"}, "ground_state": {"method": "r²SCAN", "program": "dft", "energy_above_hull_meV_per_atom": 9, "magnetic_order": "ferromagnetic", "kind_of_order_is_decided_in_this_method": false}, "notes_on_the_results": {"notes": ["No hyperfine field is given, since in our tests at Eu and Gd its contact part was 3 to 8 times the whole measured field.", "The remaining notes are on the crystal's structure and ground state.", "The magnetic order is undecided, since the lowest states are too close to rank with confidence."]}, "run_times": {"this_property": ["r²SCAN single point with electric field gradients (28 atoms, 96 k-points, spin-polarised): 57 s on 16 vCPUs (Intel Xeon)."]}}